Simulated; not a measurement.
{"formula": "BaAuIn2", "space_group": "Cmcm", "property": "relaxed structure and formation energy", "method": {"name": "r²SCAN", "program": "our DFT code", "known_error": "On alloys and other crystals with few anions or none in our tests, it missed measured formation enthalpies by 0.05 eV per atom and volumes by 1.5% on average. Its competing phases and elements may have used any of our builds. Put on one zero, their energies agreed within 0.13 meV per atom in nine of ten, but about one magnetic run in fifty ended in another state."}, "notes": ["A learned potential took the relaxation's first steps, and DFT finished it. No distortion of lower symmetry was looked for, except any that an order of spins or orbitals brings, so the crystal may be unstable against one.", "The values with spin–orbit coupling rest on a further run, with no atom moved. All the others leave it out. In our tests on six compounds, our DFT code and VASP differed by 0.01 eV per atom on average in the coupling's effect on the formation energy.", "The hull is built from a list of measured and predicted phases of these elements, in the same method. Most of those were relaxed by a learned potential and then loosely by DFT, which in a few left the potential's cell as it was.", "In our tests the cohesive energies of 22 transition metals missed by 0.4 eV per atom on average, and a compound carries its elements' errors in proportion.", "The states at the Fermi level are averaged over about 0.1 eV.", "The formation energy is relative to bcc Ba, fcc Au and tetragonal In.", "Our list of phases has no other structure of this formula, so none was compared."], "structure": {"cell": {"a": 4.576, "b": 12.557, "c": 7.996}, "sites": [["Ba", "4c", 0, 0.0513, 0.25], ["Au", "4c", 0, 0.7738, 0.25], ["In", "8f", 0, 0.339, 0.0572]], "relaxed_in": "r²SCAN", "before_relaxation": {"source": "a calculated one from the Alexandria database", "space_group": "Cmcm", "cell": {"a": 4.654, "b": 12.485, "c": 8.074}, "sites": [["Ba", "4c", 0, 0.0541, 0.25], ["Au", "4c", 0, 0.7765, 0.25], ["In", "8f", 0, 0.3423, 0.0557]]}}, "values": {"formation_energy_eV_per_atom": -0.633, "energy_above_hull_meV_per_atom": 28, "cohesive_energy_eV_per_atom": 3.2, "band_gap_eV": 0.0, "states_at_fermi_level_per_eV_per_atom": 0.46, "unenhanced_sommerfeld_coefficient_mJ_per_K2_per_mol_of_atoms": 1.09, "density_g_per_cm3": 8.15, "volume_Å3_per_atom": 28.72, "magnetic_order": "none", "formation_energy_with_spin_orbit_eV_per_atom": -0.644, "band_gap_with_spin_orbit_eV": 0.0, "states_at_fermi_level_with_spin_orbit_per_eV_per_atom": 0.46, "dimensions_of_bonding": 3, "is_polar": false, "nearest_neighbours_Å": {"Au–In": 2.84, "Ba–Au": 3.48}, "neighbours": {"Ba": "3 Au (1 at 3.48 and 2 at 3.61 Å), 10 In (4 at 3.63, 4 at 3.84 and 2 at 3.93 Å) and 2 Ba at 4.20 Å", "Au": "6 In (2 at 2.84 and 4 at 2.88 Å) and 3 Ba (1 at 3.48 and 2 at 3.61 Å)", "In": "3 Au (1 at 2.84 and 2 at 2.88 Å), 3 In (1 at 3.08 and 2 at 3.33 Å) and 5 Ba (2 at 3.63, 2 at 3.84 and 1 at 3.93 Å)"}, "lowest_mixture_of_other_formulas": [{"formula": "BaAuIn3", "space_group": "I4mm", "share_of_atoms": 0.625, "formation_energy_eV_per_atom": -0.616, "structure_is_by_analogy": true}, {"formula": "BaAu2", "space_group": "P6/mmm", "share_of_atoms": 0.188, "formation_energy_eV_per_atom": -0.816, "structure_is_from": "the Materials Project"}, {"formula": "BaIn2", "space_group": "Imma", "share_of_atoms": 0.188, "formation_energy_eV_per_atom": -0.655, "structure_is_from": "the Materials Project"}], "energy_above_that_mixture_meV_per_atom": 28}, "notes_on_the_results": {"notes": ["The relaxed crystal is itself among the listed phases, one built by analogy with a form of CaAuIn₂.", "No moments survive from a start with parallel spins."]}, "run_times": {"relaxation_and_ground_state": ["The learned potential PET-MAD, first guess at the structure, which DFT may not use (8 atoms): 13 s on 4 vCPUs (AMD EPYC).", "Our DFT code, r²SCAN single point, 4 runs (8 atoms): from 10 s (144 k-points, light settings) to 22 s (384 k-points) on 4 vCPUs (AMD EPYC), summing to 61 s.", "Our DFT code, r²SCAN relaxation, 2 runs (8 atoms): 13 s (162 k-points, 7 steps) and 13 s (384 k-points, 4 steps) on 16 vCPUs (AMD EPYC).", "Our DFT code, r²SCAN single point with band energies (8 atoms, 240 k-points, bands at 187 k-points): 12 s on 16 vCPUs (AMD EPYC).", "Our DFT code, r²SCAN single point with density of states (8 atoms, 96 k-points, 768-point k-mesh for the density of states): 12 s on 16 vCPUs (AMD EPYC).", "Our DFT code, r²SCAN+SOC single point with density of states (8 atoms, 96 k-points, 768-point k-mesh for the density of states): 28 s on 16 vCPUs (AMD EPYC).", "Together these used 26 vCPU-minutes."]}}